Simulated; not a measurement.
{"formula": "MgAl2Se4", "space_group": "I-4", "property": "Seebeck coefficient against doping and temperature", "of": {"carriers": "holes"}, "method": {"name": "Boltzmann equation at a constant relaxation time, on HSE06's bands with spin–orbit coupling, as our own script fitted them to its levels and r²SCAN's", "program": "The DFT code and BoltzTraP2 26.3.1", "known_error": "In our only tests with gaps over 1 eV in r²SCAN, on three oxides and TiCoSb, whose gaps reach 2.2 eV, it fell short of all 14 measured coefficients, typically by a third."}, "notes": ["BoltzTraP2 interpolated the bands from 329 k-points that symmetry leaves distinct, and misses further points near the edges by about 2 meV.", "Each mass is that of one parabolic band with as many holes and the same conductivity or Seebeck coefficient.", "The values without an axis are for grains of all orientations side by side.", "While one sign of carrier conducts, the coefficient depends on how the relaxation time changes with energy, and not on its length. The second set of values has scattering in proportion to the density of states, which in doped crystals missed measurements by more, nearly always falling short, and sometimes had the wrong sign.", "Doping only moves the Fermi level in the static crystal's bands, which is crude at 10²¹ per cm³. Phonon drag and polarons are left out, and whether the crystal can be so doped or so heated isn't calculated.", "The remaining notes are on the crystal's structure and ground state.", "The gap in r²SCAN+rVV10 is typically 20 to 30% too narrow, by our tests."], "caution": "Some of these results are doubtful; see the notes after them.", "structure": {"cell": {"a": 5.733, "c": 10.701}, "sites": [["Mg", "2a", 0, 0, 0], ["Al", "2b", 0, 0, 0.5], ["Al", "2c", 0, 0.5, 0.25], ["Se", "8g", 0.2341, 0.2389, 0.6343]], "relaxed_in": "r²SCAN+rVV10", "starting_structure": "a calculated one from the Alexandria database"}, "values": {"net_doping_per_cm3": [1e+18, 1e+19, 1e+20, 1e+21], "seebeck_coefficient_microvolt_per_K": {"300 K": [635, 438, 250, 106], "600 K": [749, 551, 355, 173], "900 K": [800, 602, 404, 212]}, "seebeck_coefficient_with_scattering_by_density_of_states_microvolt_per_K": {"300 K": [541, 344, 163, 28], "600 K": [661, 463, 268, 99], "900 K": [734, 536, 339, 158]}, "seebeck_coefficient_by_axis_microvolt_per_K": {"a": {"300 K": [630, 433, 244, 98], "600 K": [740, 542, 346, 164], "900 K": [794, 596, 398, 208]}, "c": {"300 K": [646, 449, 262, 120], "600 K": [765, 566, 370, 187], "900 K": [809, 611, 413, 219]}}, "conductivity_over_relaxation_time_1e18_per_ohm_m_s": {"300 K": [0.019, 0.19, 1.9, 15], "600 K": [0.013, 0.13, 1.3, 11], "900 K": [0.01, 0.1, 0.99, 9.0]}, "conductivity_over_relaxation_time_by_axis_1e18_per_ohm_m_s": {"a": {"300 K": [0.019, 0.19, 1.9, 14], "600 K": [0.013, 0.13, 1.2, 10], "900 K": [0.0092, 0.092, 0.91, 8.1]}, "c": {"300 K": [0.019, 0.18, 1.8, 16], "600 K": [0.015, 0.15, 1.5, 13], "900 K": [0.012, 0.12, 1.2, 11]}}, "fermi_level_below_the_valence_band_top_eV": {"300 K": [-0.12, -0.06, 0.01, 0.1], "600 K": [-0.32, -0.2, -0.08, 0.06], "900 K": [-0.54, -0.36, -0.18, 0.01]}, "conductivity_mass_in_electron_masses": {"300 K": [1.5, 1.5, 1.5, 1.9], "600 K": [2.1, 2.1, 2.1, 2.5], "900 K": [2.8, 2.8, 2.8, 3.1]}, "seebeck_mass_in_electron_masses": {"300 K": [3.0, 3.0, 3.2, 3.9], "600 K": [3.6, 3.6, 3.6, 3.8], "900 K": [3.6, 3.6, 3.6, 3.5]}, "highest_power_factor_over_relaxation_time_1e10_W_per_m_K2_s": {"300 K": 17, "600 K": 34, "900 K": 41}, "doping_at_that_power_factor_per_cm3": {"300 K": 8e+20, "600 K": 1e+21, "900 K": 1e+21}, "seebeck_coefficient_at_that_power_factor_microvolt_per_K": {"300 K": 118, "600 K": 173, "900 K": 212}, "gap_of_these_bands_eV": 3.65}, "ground_state": {"method": "r²SCAN+rVV10", "program": "dft", "energy_above_hull_meV_per_atom": 0, "magnetic_order": "none"}, "notes_on_the_results": {"notes": ["The bands are r²SCAN's, corrected by a fit to HSE06's own levels at 49 k-points. Near the edges the fit misses a point that is left out of it by about 8 meV, on average.", "The bands have a gap of 3.65 eV, against a gap of 3.29 eV in r²SCAN with spin–orbit coupling.", "Within 0.3 eV of their top, the valence bands have maxima at Γ (one valley), at Γ (one valley, 0.03 eV lower), at the zone-boundary point k = (0.5, 0.5, 0) (2 valleys, 0.16 eV lower) and at the zone-boundary point k = (0.5, 0.5, 0) (2 valleys, 0.28 eV lower). Here k is in the reciprocal axes of the conventional cell. Valleys with a barrier of under 15 meV between them count as one.", "The highest power factor is sought among the dopings of 10¹⁷ to 10²¹ per cm³ that give the coefficient the carriers' own sign, and leave the Fermi level within 0.5 eV of the gap. At 600 and 900 K it is still rising at one of those limits."]}, "run_times": {"this_property": ["r²SCAN single point, 2 runs (7 atoms): 10 s (4×4×4 k-mesh) and 12 s (245 k-points) on 4 vCPUs (AMD EPYC).", "r²SCAN single point with band energies, 3 runs (7 atoms, 4×4×4 k-mesh): from 10 s (bands at 6 k-points) to 18 s (bands at 62 k-points) on 4 vCPUs (AMD EPYC), summing to 41 s.", "r²SCAN+SOC single point with band energies, 4 runs (7 atoms, 4×4×4 k-mesh): from 18 s (bands at 39 k-points) to 63 s (bands at 139 k-points) on 16 vCPUs (Intel Xeon), summing to 2.3 min.", "r²SCAN+SOC single point with band energies, 4 runs (7 atoms, 4×4×4 k-mesh): from 14 s (bands at 4 k-points) to 23 s (bands at 13 k-points) on 4 vCPUs (Intel Xeon), summing to 70 s.", "Gaussian-process model of a hybrid's correction to the bands, 3 runs: 2 to 3 s each on 4 vCPUs (AMD EPYC), summing to 8 s.", "HSE06+SOC single point with band energies, 2 runs (7 atoms, 3×3×3 k-mesh, light settings): 2.1 min (bands at 24 k-points) and 2.3 min (bands at 19 k-points) on 16 vCPUs (Intel Xeon).", "BoltzTraP2, band interpolation and Boltzmann transport (7 atoms, 18 bands, 329 irreducible k-points): 26 s on 4 vCPUs (AMD EPYC).", "BoltzTraP2, band interpolation and search for valleys (7 atoms, 18 bands, 329 irreducible k-points): 19 s on 4 vCPUs (AMD EPYC).", "Together these used 2.0 vCPU-hours."]}}